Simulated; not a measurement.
{"formula": "Ni5Ga", "space_group": "C2/m", "property": "orbital make-up of the electronic states", "method": {"name": "r²SCAN, with Löwdin's projections of the states", "program": "our DFT code", "known_error": "In our tests on 61 crystals, our DFT code and VASP agreed within 0.05 eV on a centre and 1 point on a share nine times in ten, but another choice of orbitals often changes a share by 10 to 60% of itself, and typically moves a centre by 0.1 eV, or by 0.3 for an early metal's d and 0.7 for a metal's p."}, "notes": ["Our DFT code projects the states on free atoms' orbitals, made orthogonal by Löwdin's method, and our own script averages over energy, so counts and shares are approximate.", "A shell's centre is the mean energy of the middle 80% of its filled states, over all its element's atoms, and its marks are the means around their 10% and 90% points. Its count includes its share of the bonds, so a formally empty shell has one too.", "Energies are from the Fermi level, and states are counted down to −12 eV, or −17 for Ga 4s and Ga 4p. A shell may have gaps between its marks, so its centre is a mean and needn't be a level. Weight in a distant band can pull a mark far out, and the centre too.", "Densities of states are of both spins, and are converged to about 5%, except beside narrow peaks and in dips. Those at the Fermi level are averaged over about 0.1 eV, so beside a steep edge they take in its tail.", "The rest of the states lies in shells that aren't named, such as most elements' outer s, or in no orbital, as between the atoms. Most metals' empty p shells aren't projected on, so their neighbours' counts and shares take in part of that weight.", "The remaining notes are on the crystal's structure and ground state.", "r²SCAN can give a metal moments that are too large, or that the real one lacks, and can choose the wrong order."], "caution": "The crystal's structure or ground state is in some doubt; see the notes after the results.", "structure": {"cell": {"a": 7.814, "b": 3.532, "c": 4.971, "beta": 107.62}, "sites": [["Ni", "2a", 0, 0, 0], ["Ni", "4i", 0.3326, 0, 0.1616], ["Ni", "4i", 0.3334, 0, 0.6698], ["Ga", "2c", 0, 0, 0.5]], "relaxed_in": "r²SCAN", "starting_structure": "a calculated one from the Alexandria database"}, "values": {"filled_shells": {"Ni 3d": {"electrons_per_atom": 8.8, "centre_eV": -2.09, "lower_mark_eV": -4.0, "upper_mark_eV": -0.6}, "Ga 4s": {"electrons_per_atom": 1.3, "centre_eV": -7.84, "lower_mark_eV": -9.9, "upper_mark_eV": -3.4}, "Ga 4p": {"electrons_per_atom": 2.7, "centre_eV": -4.38, "lower_mark_eV": -7.1, "upper_mark_eV": -1.7}}, "states_at_the_fermi_level_per_eV_per_atom": 0.88, "mean_states_per_eV_per_atom_in_ranges_from_the_fermi_level": {"−1.5 to 0 eV": 1.88, "−0.3 to 0 eV": 1.13, "0 to 0.3 eV": 0.93, "0 to 1.5 eV": 0.52}, "shares_at_the_fermi_level_percent": {"Ni 3d": 89, "Ga 4p": 3, "Ga 4s": 2, "the rest": 7}, "states_at_the_fermi_level_per_eV_per_atom_of_its_element": {"Ni 3d": 0.94, "Ga 4s": 0.081, "Ga 4p": 0.18}}, "ground_state": {"method": "r²SCAN", "program": "our DFT code", "energy_above_hull_meV_per_atom": 30, "magnetic_order": "ferromagnetic"}, "notes_on_the_results": {"notes": ["Within 1.5 eV of the Fermi level the density of states, per eV and atom and averaged over about 0.1 eV, is highest (2.78) at −1.05 eV. Within 1.5 eV of the Fermi level it is lowest (0.32) at +1.15 eV.", "The remaining notes are on the crystal's structure and ground state.", "Another structure of this formula, one from Alexandria in space group Cmmm, lies 13 meV per atom below the crystal."]}, "run_times": {"this_property": ["Our DFT code, r²SCAN single point with density of states (6 atoms, 968 k-points, 6,174-point k-mesh for the density of states, spin-polarised): 72 s on 16 vCPUs (AMD EPYC)."]}}